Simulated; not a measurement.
{"series": "The ions of Rh(hfac)L (L neutral), in the gas", "what_changes": "the ligand L", "about": "These values are gathered from the members' own records, and the series may have further members that aren't given here. A pair of members is compared in the methods that have both. The methods disagree on it if two put it in opposite orders, each by more than any stated margin, and it's otherwise too close to tell if one is within that margin. Signs are counted likewise. A percentage is null where the mean size is within the margin. Agreement between methods doesn't show that they're right.", "quantities": [{"quantity": "the vertical ionisation energy, in eV", "methods_and_checks": ["Single points in PySCF, in a triple-zeta basis with diffuse functions (quadruple zeta for CCSD(T)), on ωB97X-D3(BJ) structures, with a shared spin–orbit shift and, unless the value is vertical, zero-point energy. A member may never have been made. The check that follows covers only the members that are marked as within it. On 24 measured vertical ionisation energies of transition metals' compounds (d⁰ and d¹⁰ halides and oxides, metallocenes and two carbonyls), ωB97M-V is off by a mean of 0.22 eV (2.3%), which passes the limit of 5% that was set beforehand, as do its trends."], "members": [{"member": "Rh(hfac)(cod) (L = cod, 1,5-cyclooctadiene)", "ωB97M-V": 7.76, "PBE0-D3(BJ)": 7.65, "r²SCAN-D4": 7.63, "B2GP-PLYP-D3(BJ)": 8.01}, {"member": "Rh(hfac)(C2H4) (L = C2H4, ethylene)", "ωB97M-V": 8.1, "PBE0-D3(BJ)": 7.99, "r²SCAN-D4": 7.91, "B2GP-PLYP-D3(BJ)": 8.24}, {"member": "Rh(hfac)(CO) (L = CO, carbonyl)", "ωB97M-V": 8.61, "PBE0-D3(BJ)": 8.53, "r²SCAN-D4": 8.46, "B2GP-PLYP-D3(BJ)": 8.77}], "agreement": {"margin": 0.05, "all methods": {"on_each_member's_sign": {"agree": 3, "disagree": 0}, "on_each_pair's_order": {"agree": 3, "disagree": 0}}, "PBE0-D3(BJ) against ωB97M-V": {"on_each_member's_sign": {"agree": 3, "disagree": 0}, "on_each_pair's_order": {"agree": 3, "disagree": 0}, "mean_difference": -0.1, "mean_absolute_difference_as_percent_of_the_mean_size": 1.2, "mean_absolute_difference_in_changes_between_members_as_percent_of_their_mean_size": 3.5}, "r²SCAN-D4 against ωB97M-V": {"on_each_member's_sign": {"agree": 3, "disagree": 0}, "on_each_pair's_order": {"agree": 3, "disagree": 0}, "mean_difference": -0.157, "mean_absolute_difference_as_percent_of_the_mean_size": 1.9, "mean_absolute_difference_in_changes_between_members_as_percent_of_their_mean_size": 7.1}, "B2GP-PLYP-D3(BJ) against ωB97M-V": {"on_each_member's_sign": {"agree": 3, "disagree": 0}, "on_each_pair's_order": {"agree": 3, "disagree": 0}, "mean_difference": 0.183, "mean_absolute_difference_as_percent_of_the_mean_size": 2.2, "mean_absolute_difference_in_changes_between_members_as_percent_of_their_mean_size": 12.9}}}, {"quantity": "the adiabatic ionisation energy, in eV", "methods_and_checks": ["Single points in PySCF, in a triple-zeta basis with diffuse functions (quadruple zeta for CCSD(T)), on ωB97X-D3(BJ) structures, with a shared spin–orbit shift and, unless the value is vertical, zero-point energy. A member may never have been made. Each ion has the lowest form that any start reached. Other isomers weren't searched for, and may lie lower. The check that follows covers only the members that are marked as within it. On 23 measured adiabatic ionisation energies of transition metals' compounds (small oxides, carbonyls, Cp compounds and three monofluorides), ωB97M-V is off by a mean of 0.22 eV (2.9%), which passes the limit of 5% that was set beforehand, as do its trends."], "members": [{"member": "Rh(hfac)(cod) (L = cod, 1,5-cyclooctadiene)", "ωB97M-V": 7.5, "PBE0-D3(BJ)": 7.46, "r²SCAN-D4": 7.49, "B2GP-PLYP-D3(BJ)": 7.85}, {"member": "Rh(hfac)(C2H4) (L = C2H4, ethylene)", "ωB97M-V": 7.9, "PBE0-D3(BJ)": 7.83, "r²SCAN-D4": 7.81, "B2GP-PLYP-D3(BJ)": 8.07}, {"member": "Rh(hfac)(CO) (L = CO, carbonyl)", "ωB97M-V": 8.37, "PBE0-D3(BJ)": 8.36, "r²SCAN-D4": 8.39, "B2GP-PLYP-D3(BJ)": 8.6}], "agreement": {"margin": 0.05, "all methods": {"on_each_member's_sign": {"agree": 3, "disagree": 0}, "on_each_pair's_order": {"agree": 3, "disagree": 0}}, "PBE0-D3(BJ) against ωB97M-V": {"on_each_member's_sign": {"agree": 3, "disagree": 0}, "on_each_pair's_order": {"agree": 3, "disagree": 0}, "mean_difference": -0.04, "mean_absolute_difference_as_percent_of_the_mean_size": 0.5, "mean_absolute_difference_in_changes_between_members_as_percent_of_their_mean_size": 6.9}, "r²SCAN-D4 against ωB97M-V": {"on_each_member's_sign": {"agree": 3, "disagree": 0}, "on_each_pair's_order": {"agree": 3, "disagree": 0}, "mean_difference": -0.0267, "mean_absolute_difference_as_percent_of_the_mean_size": 0.5, "mean_absolute_difference_in_changes_between_members_as_percent_of_their_mean_size": 12.6}, "B2GP-PLYP-D3(BJ) against ωB97M-V": {"on_each_member's_sign": {"agree": 3, "disagree": 0}, "on_each_pair's_order": {"agree": 3, "disagree": 0}, "mean_difference": 0.25, "mean_absolute_difference_as_percent_of_the_mean_size": 3.2, "mean_absolute_difference_in_changes_between_members_as_percent_of_their_mean_size": 20.7}}}, {"quantity": "the adiabatic electron affinity, in eV", "methods_and_checks": ["Single points in PySCF, in a triple-zeta basis with diffuse functions (quadruple zeta for CCSD(T)), on ωB97X-D3(BJ) structures, with a shared spin–orbit shift and, unless the value is vertical, zero-point energy. A member may never have been made. Each ion has the lowest form that any start reached. Other isomers weren't searched for, and may lie lower. The check that follows covers only the members that are marked as within it. On 36 measured adiabatic electron affinities of transition metals' compounds (mostly oxides and carbonyls, with only two halides), ωB97M-V is off by a mean of 0.20 eV (9.8%), which passes the limit of 12% that was set beforehand, as do its trends."], "members": [{"member": "Rh(hfac)(cod) (L = cod, 1,5-cyclooctadiene)", "ωB97M-V": 1.42, "PBE0-D3(BJ)": 1.5, "r²SCAN-D4": 1.61, "B2GP-PLYP-D3(BJ)": 1.4}, {"member": "Rh(hfac)(C2H4) (L = C2H4, ethylene)", "ωB97M-V": 1.82, "PBE0-D3(BJ)": 1.88, "r²SCAN-D4": 1.99, "B2GP-PLYP-D3(BJ)": 1.99}, {"member": "Rh(hfac)(CO) (L = CO, carbonyl)", "ωB97M-V": 2.26, "PBE0-D3(BJ)": 2.35, "r²SCAN-D4": 2.46, "B2GP-PLYP-D3(BJ)": 2.62}], "agreement": {"margin": 0.05, "all methods": {"on_each_member's_sign": {"agree": 3, "disagree": 0}, "on_each_pair's_order": {"agree": 3, "disagree": 0}}, "PBE0-D3(BJ) against ωB97M-V": {"on_each_member's_sign": {"agree": 3, "disagree": 0}, "on_each_pair's_order": {"agree": 3, "disagree": 0}, "mean_difference": 0.0767, "mean_absolute_difference_as_percent_of_the_mean_size": 4.2, "mean_absolute_difference_in_changes_between_members_as_percent_of_their_mean_size": 3.6}, "r²SCAN-D4 against ωB97M-V": {"on_each_member's_sign": {"agree": 3, "disagree": 0}, "on_each_pair's_order": {"agree": 3, "disagree": 0}, "mean_difference": 0.187, "mean_absolute_difference_as_percent_of_the_mean_size": 10.2, "mean_absolute_difference_in_changes_between_members_as_percent_of_their_mean_size": 3.6}, "B2GP-PLYP-D3(BJ) against ωB97M-V": {"on_each_member's_sign": {"agree": 3, "disagree": 0}, "on_each_pair's_order": {"agree": 3, "disagree": 0}, "mean_difference": 0.17, "mean_absolute_difference_as_percent_of_the_mean_size": 10.0, "mean_absolute_difference_in_changes_between_members_as_percent_of_their_mean_size": 45.2}}}, {"quantity": "the peak of the total cross section for ionisation by electrons, in Å²", "methods_and_checks": ["The binary-encounter-Bethe (BEB) model, on PySCF's Hartree–Fock orbitals with its threshold moved to DFT's ionisation energy, or on G₀W₀'s levels from ωB97X-D3(BJ). Both have core potentials beyond Ne. On 1 measured peak cross section of a transition metal's compound, BEB on Hartree–Fock's levels is off by 0.30 Å² (2.0%), but that is too few to judge."], "members": [{"member": "Rh(hfac)(cod) (L = cod, 1,5-cyclooctadiene)", "BEB on Hartree–Fock's levels": 38.2, "BEB on G₀W₀'s levels": 45.9}, {"member": "Rh(hfac)(C2H4) (L = C2H4, ethylene)", "BEB on Hartree–Fock's levels": 25.3, "BEB on G₀W₀'s levels": 30.6}, {"member": "Rh(hfac)(CO) (L = CO, carbonyl)", "BEB on Hartree–Fock's levels": 22.5, "BEB on G₀W₀'s levels": 27.4}], "agreement": {"BEB on G₀W₀'s levels against BEB on Hartree–Fock's levels": {"on_each_member's_sign": {"agree": 3, "disagree": 0}, "on_each_pair's_order": {"agree": 3, "disagree": 0}, "mean_difference": 5.97, "mean_absolute_difference_as_percent_of_the_mean_size": 20.8, "mean_absolute_difference_in_changes_between_members_as_percent_of_their_mean_size": 17.8}}}, {"quantity": "the mean static electronic polarisability, in Å³", "methods_and_checks": ["ωB97M-V without its VV10 term, in PySCF, with all electrons in x2c-TZVPPall and diffuse functions. The polarisability is the electronic part alone, from the dipole in small static fields. The check that follows covers only the members that are marked as within it. On 16 measured polarisabilities (of hydrides, halides, three metallocenes and OsO4), ωB97M-V is off by a mean of 0.31 Å³ (3.6%), which passes the limit of 6% that was set beforehand, as do its trends."], "members": [{"member": "Rh(hfac)(cod) (L = cod, 1,5-cyclooctadiene)", "ωB97M-V": 29.1}, {"member": "Rh(hfac)(C2H4) (L = C2H4, ethylene)", "ωB97M-V": 20.0}, {"member": "Rh(hfac)(CO) (L = CO, carbonyl)", "ωB97M-V": 18.4}]}]}